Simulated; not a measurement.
{"formula": "CoRhIr", "space_group": "P3m1", "property": "Mössbauer parameters", "of": {"nucleus": "193Ir"}, "method": {"name": "r²SCAN", "program": "dft", "known_error": "These runs use the DFT code's usual PAW data, as the ground state did."}, "notes": ["The hyperfine field rests on the calculated magnetic order, leaves out its orbital and dipolar parts, which can be as large, and isn't given as a value. It has hardly been tested at this nucleus, and may be several times off.", "Spin–orbit coupling is left out, which can move the gradients at and beside Ir. In our tests it moved some heavy elements' by next to nothing, and Bi's in Bi₂Se₃ by over half.", "The gradients are those of the magnetic state, whose order, uneven filling of the orbitals or slight distortion can give a site a gradient or an asymmetry that the structure's symmetry forbids.", "The remaining notes are on the crystal's structure and ground state.", "r²SCAN puts the magnetic metals Cr, Fe and Co too low in energy beside many of their compounds, so one that has been made can seem unstable, most of all where that element is among its competing phases.", "r²SCAN can give a metal moments that are too large, or that the real one lacks, and can choose the wrong order."], "structure": {"cell": {"a": 2.666, "c": 6.405}, "sites": [["Co", "1a", 0, 0, 0], ["Rh", "1b", "1/3", "2/3", 0.3226], ["Ir", "1c", "2/3", "1/3", 0.6775]], "relaxed_in": "r²SCAN", "starting_structure": "a calculated one from the Alexandria database"}, "values": {"sites": {"Ir": {"isomer_shift_mm_per_s": 0.6, "quadrupole_splitting_mm_per_s": 1.01, "Vzz_1e21_V_per_m2": 6.57, "asymmetry": 0, "Vzz_axis": "along c", "contact_hyperfine_field_T": null}}}, "ground_state": {"method": "r²SCAN", "program": "dft", "energy_above_hull_meV_per_atom": 58, "magnetic_order": "antiferromagnetic"}, "notes_on_the_results": {"notes": ["The parameters are for atoms at rest. Velocities are for the γ ray of 73 keV. The splitting has the sign of eQVzz, for the ground level's tabulated quadrupole moment Q of +751 mb (Stone, IAEA, INDC(NDS)-0833, 2021).", "At Ir, a coarser mesh of k-points changes the quadrupole splitting by 0.10 mm/s.", "At Ir the calculation gives a contact hyperfine field of size 18.7 T.", "By Löwdin's projections in the DFT code, Ir's d orbitals hold 7.93 electrons, and dxy + dx²−y² − (dxz + dyz)/2 − dz² is −0.14, with z along the axis of Vzz. These counts move charge from anions to cations, so they compare only between sites with like neighbours, and to about 0.03 electron. A positive imbalance makes Vzz more positive, but uneven p orbitals, which aren't counted, often outweigh it.", "The isomer shift is against Ir metal, from the density at the nucleus by a straight line that is fitted to the measured shifts of 7 sites. So few sites make the known error itself unsure, and five of them are complex ions, which we calculated in salts of our own choice."]}, "run_times": {"this_property": ["r²SCAN single point with electric field gradients (6 atoms, 6,727 k-points, spin-polarised): 40 s on 16 vCPUs (Intel Xeon).", "r²SCAN single point with electric field gradients on a coarser k-mesh as a check (6 atoms, 2,304 k-points, spin-polarised): 3.3 min on 4 vCPUs (Intel Xeon).", "r²SCAN single point (6 atoms, 1,444 k-points, spin-polarised): 87 s on 4 vCPUs (Intel Xeon).", "Together these used 30 vCPU-minutes."]}}